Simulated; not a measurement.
{"formula": "FrWF6", "space_group": "C2/c", "property": "effective masses", "method": {"name": "r²SCAN+U without spin–orbit coupling or phonons, as the bare bands' conductivity masses, averaged over each edge's carriers at 300 K", "program": "The DFT code and BoltzTraP2 26.3.1"}, "notes": ["A carrier's mass is the harmonic mean over directions.", "The distance to the next band is the least at one k-point, among the states within 0.1 eV of the edge.", "A density-of-states mass is that of one band with both spins which would hold as many carriers.", "Spin–orbit coupling on its heavy atoms can change the masses markedly.", "The moments are held in their order, which a real crystal may have lost at 300 K. Another order, even of nearly the same energy, can halve or double a heavy mass.", "Values are capped at 50 mₑ. A heavier mass is only rough, and the interpolation's noise can make it far too light.", "These masses can depend strongly on the U, and with the same U two codes differed by a quarter in one of our tests. Real carriers in such a crystal may hop as small polarons, which are left out.", "Coordinates of k are in the reciprocal axes of the conventional cell.", "The remaining notes are on the crystal's structure and ground state.", "Nearly all the compounds of Fr from which the hull is built are copies of like elements' compounds, so a missing competing phase is likelier than usual.", "The gap in r²SCAN+U may be too narrow, but a U on Mo or W can also open a gap in a crystal that is really a metal.", "The magnetic orders were compared without spin–orbit coupling, which is strong on W, and can change which is lowest.", "r²SCAN+U can choose the wrong magnetic order, or give one to a crystal that really has none.", "A U can give moments to a compound with one d electron that really has none, as it does the metal SrVO₃, and VO₂, whose ions really pair."], "caution": "Some of these results are doubtful; see the notes after them.", "values": {"electron_mass_mₑ": 50, "electron_masses_by_direction_mₑ": {"along b": 35, "at 3° from [10−1]": 38, "at 5° from [101]": "over 50"}, "electron_density_of_states_mass_mₑ": 20, "effective_density_of_conduction_states_at_300_K_per_cm3": 2.2e+21, "conduction_bottom_at": "near k = (0, 0.55, 0)", "distance_to_the_next_conduction_band_of_its_spin_eV": 0.0, "distance_to_the_conduction_bottom_of_the_other_spin_eV": 0.47, "hole_mass_mₑ": "over 50", "hole_masses_by_direction_mₑ": {"at 12° from [10−1]": "over 50", "at 14° from [101]": "over 50", "along b": "over 50"}, "hole_density_of_states_mass_mₑ": 18, "effective_density_of_valence_states_at_300_K_per_cm3": 1.9e+21, "valence_top_at": "zone-boundary point k = (1, 0, 0)", "distance_to_the_next_valence_band_of_its_spin_eV": 0.0, "distance_to_the_valence_top_of_the_other_spin_eV": "over 3"}, "structure": {"cell": {"a": 11.404, "b": 5.107, "c": 11.136, "beta": 99.04}, "sites": [["Fr", "4e", 0, 0.1225, 0.25], ["W", "4c", 0.25, 0.25, 0], ["F", "8f", 0.1127, 0.3925, 0.9002], ["F", "8f", 0.1487, 0.0281, 0.5324], ["F", "8f", 0.215, 0.408, 0.144]], "relaxed_in": "r²SCAN+U (U = 3 eV on W)", "starting_structure": "a guess, made by putting other elements into another crystal's structure, with its cell estimated from like compounds, by learned potentials and a fit to DFT's volumes"}, "ground_state": {"method": "r²SCAN+U", "program": "dft", "energy_above_hull_meV_per_atom": 0, "magnetic_order": "ferromagnetic", "kind_of_order_is_decided_in_this_method": false}, "notes_on_the_results": {"notes": ["Electrons, whose edge lies at a point near k = (0, 0.55, 0): 35.0 mₑ along b, 37.6 at 3° from [10−1] and 190 at 5° from [101], with a harmonic mean of 49.6. Their density-of-states mass, that of one band with both spins which would hold as many carriers as all their valleys do, is 20.0 mₑ. At the edge's own wavevector, the next band of its spin lies 0.04 eV higher. Among the states within 0.1 eV of the edge, that vertical distance falls to zero. The other spin's edge lies about 0.47 eV higher.", "Holes, whose edge lies at the zone-boundary point k = (1, 0, 0): 59 mₑ at 12° from [10−1], 86 at 14° from [101] and 94 along b, with a harmonic mean of 76. Their density-of-states mass, that of one band with both spins which would hold as many carriers as all their valleys do, is 18.0 mₑ. At the edge's own wavevector, the next band of its spin lies 0.02 eV lower. Among the states within 0.1 eV of the edge, that vertical distance falls to zero. The other spin's edge lies about 3.71 eV lower.", "The interpolation failed our checks on a uniform k-mesh of 180 points, so these masses are from one of 480, with any finer points near the band edges.", "The remaining notes are on the crystal's structure and ground state.", "The magnetic order is undecided, since the lowest states are too close to rank with confidence."], "on_the_method": {"known_error": "We have no test on magnets or on bands as narrow as its electrons' and holes', whose masses depend strongly on the functional and the U, and whose real carriers often hop as small polarons."}}, "run_times": {"this_property": ["r²SCAN+U single point with band energies, 10 runs (16 atoms, 144 k-points, spin-polarised): from 19 s (bands at 2 k-points) to 2.5 min (bands at 320 k-points) on 16 vCPUs, summing to 16 min.", "BoltzTraP2, band interpolation and Boltzmann transport, 2 runs (16 atoms, 9 bands): 5 s (53 irreducible k-points) and 5 s (311 irreducible k-points) on 4 vCPUs (AMD EPYC).", "Together these used 4.2 vCPU-hours."]}}